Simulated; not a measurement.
{"formula": "BiSnIrO6", "space_group": "P-31c", "property": "magnetic ordering temperature, exchange couplings and magnons", "method": {"name": "r²SCAN linear response, with a classical Monte Carlo", "program": "The DFT code and UppASD 6.0.2"}, "notes": ["These values belong to the calculated collinear order, which may well not be the real one, and another order would have others.", "The spins are turned slightly, with all the electrons free to relax, and the energy is mapped on E = −Σ J e·e over pairs of unit vectors, so a positive J favours parallel spins.", "The Curie–Weiss temperature is much rougher than an ordering temperature, and can have the wrong sign where couplings compete.", "A coupling's neighbours are the number of such pairs that an atom of its first site has, on average.", "The values leave out spin–orbit coupling.", "The remaining notes are on the crystal's structure and ground state.", "Without a U, r²SCAN can turn an insulating oxide or halide with moments into a metal.", "The magnetic orders were compared without spin–orbit coupling, which is strong on Ir, and can change which is lowest.", "r²SCAN can give a metal moments that are too large, or that the real one lacks, and can choose the wrong order."], "caution": "Some of these results are doubtful; see the notes after them.", "structure": {"cell": {"a": 5.34, "c": 9.727}, "sites": [["Bi", "2b", 0, 0, 0], ["Sn", "2c", "1/3", "2/3", 0.25], ["Ir", "2d", "2/3", "1/3", 0.25], ["O", "12i", 0.0148, 0.3715, 0.6389]], "relaxed_in": "r²SCAN", "starting_structure": "a calculated one from the Alexandria database"}, "values": {"curie_temperature_K": 97, "mean_field_temperature_K": 136, "curie_weiss_temperature_K": 136, "model_keeps_the_order": true, "magnon_bandwidth_meV": 55, "mean_spins_with_what_they_induce_μB": {"Ir": 1.99}, "chief_couplings": [{"pair": "Ir–Ir", "distance_Å": 5.34, "neighbours": 6, "J_meV": 3.31}, {"pair": "Ir–Ir", "distance_Å": 5.76, "neighbours": 6, "J_meV": 3.35}, {"pair": "Ir–Ir", "distance_Å": 7.85, "neighbours": 6, "J_meV": 0.44}, {"pair": "Ir–Ir", "distance_Å": 9.25, "neighbours": 6, "J_meV": 0.92}, {"pair": "Ir–Ir", "distance_Å": 9.5, "neighbours": 6, "J_meV": -0.96}, {"pair": "Ir–Ir", "distance_Å": 9.5, "neighbours": 6, "J_meV": -0.4}, {"pair": "Ir–Ir", "distance_Å": 9.73, "neighbours": 2, "J_meV": -0.95}, {"pair": "Ir–Ir", "distance_Å": 11.1, "neighbours": 6, "J_meV": -0.39}, {"pair": "Ir–Ir", "distance_Å": 11.1, "neighbours": 6, "J_meV": -0.13}]}, "ground_state": {"method": "r²SCAN", "program": "dft", "energy_above_hull_meV_per_atom": 72, "magnetic_order": "ferromagnetic"}, "notes_on_the_results": {"notes": ["An oxide or a halide without a gap is often a false metal, whose couplings can be far from the real crystal's.", "In this calculation it is a metal. The moment on O (0.15 μB) counts as induced, and not as a spin. Induced moments are by Hirshfeld's partitioning.", "All of one atom's couplings add up to: Ir +35.1 meV. The model fades them out between 12 and 24 Å, and each sum is of the faded ones, though the chief couplings are given whole.", "In the model this order is stable against every small turn, so no spiral, canting or other order lies lower.", "Couplings that oppose this order cancel 34% of those that favour it. The Monte Carlo's figure is sensitive to errors in that share.", "The magnons are from linear spin-wave theory without anisotropy, and the stiffness D of ħω = Dq² is 121 meV Å². That is an exchange stiffness A of 0.80 pJ/m. But the long waves depend too much on distant couplings for that to be given as a value. The higher magnons would be broadened by the electrons' spin flips.", "The response is on a k-mesh of 360 points, with a smearing of 0.1 eV.", "A metal's distant couplings converge slowly. In our test on 142 metals of up to 16 atoms, by the force theorem, a k-mesh 1.5 times as fine, with the couplings faded out by 36 Å, changed the mean-field temperature by a median 1%. It changed those stiffnesses and magnon speeds that we would give as values by a median 3%, and one in ten by over 14%, and it reversed the order's stability against small turns in 9 of the metals."]}, "run_times": {"this_property": ["r²SCAN single point (18 atoms, 60 k-points, spin-polarised, light settings): 18 s on 4 vCPUs (AMD EPYC).", "r²SCAN single point with exchange couplings (18 atoms, 360 k-points, spin-polarised): 4.0 min on 16 vCPUs (Intel Xeon).", "UppASD, classical Heisenberg Monte Carlo temperature scan with the model's ground state and spin waves (2 spins and 466 couplings per cell, supercells of some thousands of spins): 4.1 min on 2 vCPUs (AMD EPYC).", "Together these used 73 vCPU-minutes."]}}